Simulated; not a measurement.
{"formula": "Ca7In3O2", "space_group": "Cmmm", "property": "magnetic moments under pressure", "method": {"name": "r²SCAN, from cells of slightly less and more volume with the shape and atoms relaxed, at 0 K", "program": "dft", "known_error": "In our tests of r²SCAN on three strongly magnetic metals, the net moment's fall with pressure was within 12% of the measured one in two of them, but three times too small in YFe₂, and in 29 crystals whose d ln m/d ln V was 1 or more, another meta-GGA found no magnetic order in half, and typically differed by a factor of two in the rest."}, "caution": "The crystal's structure or ground state is in some doubt; see the notes after the results.", "values": {"log_moment_slope_with_log_volume": null, "hydrostatic_bulk_modulus_GPa": 50.2}, "structure": {"cell": {"a": 4.791, "b": 23.877, "c": 4.947}, "sites": [["Ca", "2a", 0, 0, 0], ["Ca", "4i", 0, 0.2003, 0], ["Ca", "4i", 0, 0.4001, 0], ["Ca", "4j", 0, 0.1004, 0.5], ["In", "2c", 0.5, 0, 0.5], ["In", "4j", 0, 0.2931, 0.5], ["O", "4i", 0, 0.1027, 0]], "relaxed_in": "r²SCAN", "starting_structure": "a guess, made by putting other elements into another crystal's structure, and relaxing or resizing it with learned potentials"}, "ground_state": {"method": "r²SCAN", "program": "dft", "energy_above_hull_meV_per_atom": 0, "magnetic_order": "ferromagnetic", "kind_of_order_is_decided_in_this_method": false}, "notes_on_the_results": {"notes": ["With 2% less and more volume (steps of 0.02 in ln V), and the shape and atoms relaxed, in the same magnetic order, the pressure changes by +1.05 and −0.96 GPa, which is a bulk modulus of 50.2 GPa. Each 1% of volume changes a by 0.37%, b by 0.34% and c by 0.29%.", "The moments are too weak for a slope, at 0.020 μB per atom. From the squeezed cell to the stretched one, the integral of the spin density's size is 0.012, 0.020 and 0.028 μB per atom.", "The remaining notes are on the crystal's structure and ground state.", "The magnetic order is undecided, since no order with opposed spins was tried. DFT often gives a metal weak moments that the real one lacks, so this one's may not be real."]}, "run_times": {"this_property": ["r²SCAN relaxation in a fixed cell, 9 runs (12 atoms, 384 k-points, spin-polarised): from 46 s (3 steps) to 74 s (4 steps) on 16 vCPUs (AMD EPYC), summing to 9.3 min."]}}